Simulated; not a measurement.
{"step": "SiCl3CH2CHCH2* → SiCl2CH2CHCH2* + Cl*", "face": "CoSi(100)", "about": "Part of a network of reactions for the thermal atomic layer deposition of CoSi on itself. The slab was cut from the crystal at rev-vdW-DF2's lattice (a = 4.419 Å), and is 7.5 Å thick, with its lowest 50% of atoms held and Co and Si outermost. In rev-vdW-DF2 it had the lowest surface energy, by only 1 to 3%, of 29 endings of 6 low-index faces that aren't polar, each in its smallest cell, at chemical potentials midway between those of the film's equilibria with its two neighbouring solids. In rev-vdW-DF2's tests of this slab with Cl, CO and an adatom, a finer k-mesh than the energies' moved an energy of adsorption by up to 0.008 eV (0.5%), a wider cell (where the site was the same) by 0.005 eV (0.3%), and more held layers by 0.01 eV (0.7%), where the percentages are of those energies' mean size. The clean slab has no moment in rev-vdW-DF2, but r²SCAN+rVV10 has a magnetic state that is 20 meV an atom lower, which isn't used.", "method": "Plane-wave PAW DFT in our DFT code. rev-vdW-DF2 made the structures and vibrations, from starts that learned potentials proposed, and r²SCAN+rVV10, optB88-vdW and RPBE are single points on those structures. optB88-vdW is close kin to rev-vdW-DF2, so their agreement shows little, and RPBE has no dispersion, so it binds large fragments too weakly. A star marks what is adsorbed. Each fragment is alone in its cell on a clean face, where a film that grows is crowded and rough. Energies are electronic, with no zero-point energy unless they say so. The slab is Co48Si48, with its lowest 48 atoms held, in a cell of 1.17 nm² by 25 Å, with a dipole correction. Its k-mesh is 2×2 shifted for structures and 3×3 for energies, which are extrapolated from a Gaussian smearing of 0.2 eV. Each energy had a search for lower electronic states. rev-vdW-DF2's also tested for a magnet, and the other methods have spin only where it found one. Wavenumbers are with the slab held still, so by the reduced mass the stretch of a bond to one of its atoms is too low, by up to about half where that atom is much the lighter. Reactants and products are each at their lowest found, and apart, from runs that aren't among those timed here. For a metal complex that any cycle doses, a whole silane, H2, O2, O3 and N2O, that is only among the forms in which it lands from the gas. Free molecules and solids were relaxed in rev-vdW-DF2 too, in cells and meshes of their own, and each method has one cutoff for them and the slab. Atoms count as bonded within 1.22 times the sum of their covalent radii plus 0.1 Å, and hollows of different stacking aren't told apart.", "search": "The learned potential PET-MAD began 18 scans and 40 guesses with the bonds half made, and refined the lowest, which it also tried at 24 other places. Another learned potential climbed from 32 copies of the lowest tops. DFT tried 3 of the lowest paths, and a lower one may exist. Moves between sites and conformers are taken to be faster than the step. One calculator jumped between all these structures, which is the likely cause of any warning on its trajectory's energy.", "known_errors": ["Against 15 barriers of small molecules on Ru, Rh, Ir and NiAl, derived from measurements (three are those of functionals that match molecular beams, one of them RPBE), the mean absolute error was 0.41 eV (46% of the mean size) in rev-vdW-DF2, 0.50 (55%) in r²SCAN+rVV10, 0.35 (39%) in optB88-vdW and 0.16 (18%) in RPBE. On average rev-vdW-DF2 put the 7 from the gas 0.56 eV (77%) too low, the 5 splittings on the surface 0.29 eV (31%) too low and the 3 recombinations 0.28 eV (22%) too high. In rev-vdW-DF2, 29 differences between them of over 0.2 eV (0.87 on average) were 58% off, and 86% had the right sign. So rev-vdW-DF2 missed our pass mark (0.2 eV and 25%, with differences under 50% off and 85% right in sign). RPBE met it. Trends between faces are barely tested. No measured case had a halogen, a precursor or a large ligand, or was on Mo or a silicide.", "A random 162 steps were searched again on PET-MAD alone, about three times as hard and from another seed. In rev-vdW-DF2 its top was over 0.1 eV lower (about 14% of a typical barrier) in 24, and that much higher in 11. Only 10 of the lower ones were converged saddles that lead to the products, and those were at most 0.5 eV lower.", "As a test of the program alone, VASP made r²SCAN+rVV10 single points on the same structures for 1099 steps of smaller fragments without spin. Its barriers differed from our DFT code's by a mean 0.004 eV (0.6% of their mean size), and by at most 0.03."], "outcome": "The top is a saddle that was converged on DFT's forces, with a negative curvature along its mode. DFT relaxations from its two sides gave the structures before and after it. Those could stop at 0.05 eV/Å, so either may be a shelf and no true minimum. It's the highest point of a path of several stages, not all of which DFT followed. The reactants are still whole on both sides of this saddle, so it only changes how they're bound. A further search went on from there towards the products, and its top lies 0.50 eV lower in rev-vdW-DF2.", "top_above_the_reactants_eV": {"rev-vdW-DF2": 0.24, "r²SCAN+rVV10": 0.27, "optB88-vdW": 0.3, "RPBE": 0.45, "range": "0.21 eV, 67% of their mean size (0.06 eV without RPBE)"}, "top_above_the_free_molecule_eV": {"rev-vdW-DF2": -1.38, "r²SCAN+rVV10": -1.56, "optB88-vdW": -1.32, "RPBE": 0.34, "range": "1.90 eV, 165% of their mean size (0.24 eV without RPBE)", "signs": "differ, but only by RPBE's"}, "reaction_energy_eV": {"rev-vdW-DF2": -1.09, "r²SCAN+rVV10": -1.12, "optB88-vdW": -1.07, "RPBE": -1.03, "range": "0.09 eV, 8% of their mean size (0.05 eV without RPBE)", "signs": "agree"}, "rates": {"about": "By transition-state theory, at kT/h over the highest in free energy of the top and the two sides, with no tunnelling, diffusion or count of equivalent paths. Where two fragments meet, a constant is per site, and is to be multiplied by both coverages. The adsorbate's atoms vibrate harmonically on a rigid slab, with imaginary modes and those under 50 cm⁻¹ raised to that, which understates the entropy of what is loosely bound.", "°C": [200, 300, 400], "forward": {"rev-vdW-DF2_zero_point_change_to_the_top_eV": -0.02, "rev-vdW-DF2_prefactor_over_the_top_at_300_°C_per_s": "9.3e+11", "log10_rate_constant_per_s": {"rev-vdW-DF2": [9.6, 10.0, 10.3], "r²SCAN+rVV10": [9.2, 9.7, 10.1], "optB88-vdW": [8.9, 9.4, 9.8], "RPBE": [7.4, 8.2, 8.8], "range": [2.2, 1.8, 1.5], "range_without_RPBE": [0.7, 0.6, 0.5]}}, "backward": {"rev-vdW-DF2_zero_point_change_to_the_top_eV": 0.01, "rev-vdW-DF2_prefactor_over_the_top_at_300_°C_per_s": "8.1e+11", "log10_rate_constant_per_s": {"rev-vdW-DF2": [-2.3, 0.2, 1.9], "r²SCAN+rVV10": [-3.0, -0.4, 1.4], "optB88-vdW": [-2.8, -0.2, 1.6], "RPBE": [-3.9, -1.1, 0.8], "range": [1.6, 1.3, 1.1], "range_without_RPBE": [0.7, 0.6, 0.5]}}, "from_the_gas": {"about": "Of an ideal gas that is trapped at every collision, and then either leaves or takes this step, on 15 sites a nm².", "collisions_per_site_and_s_at_10_Pa": [6100.0, 5500.0, 5100.0], "log10_chance_per_collision": {"rev-vdW-DF2": [0.0, 0.0, 0.0], "r²SCAN+rVV10": [0.0, 0.0, 0.0], "optB88-vdW": [0.0, 0.0, 0.0], "RPBE": [-11.2, -10.4, -9.9], "range": [11.2, 10.4, 9.9], "range_without_RPBE": [0.0, 0.0, 0.0]}}}, "in_rev-vdW-DF2": {"apart": {"SiCl3CH2CHCH2*": "C to 1 Co (×2); Cl to 1 Co", "SiCl2CH2CHCH2*": "C to 1 Co (×2); Si to 1 Co", "Cl*": "Cl to 1 Co and 1 Si"}, "along_the_path": {"before": {"eV_against_the_top_on_the_structures_mesh": -0.24, "parting_Si9–Cl10_Å": 2.05, "bonded": "C to 1 Co (×2); Cl to 1 Co"}, "top": {"eV_against_the_top_on_the_structures_mesh": 0.0, "parting_Si9–Cl10_Å": 2.19, "bonded": "C to 1 Co (×2); Cl to 1 Co (×2)"}, "after": {"eV_against_the_top_on_the_structures_mesh": -0.56, "parting_Si9–Cl10_Å": 2.44, "bonded": "C to 1 Co (×2); Si to 1 Co and 1 Si; Cl to 1 Co (×2)"}}, "at_the_top": {"bonds_to_the_slab_Å": {"C1–Co(s)": [2.03], "C4–Co(s)": [2.13], "Cl10–Co(s)": [2.36], "Cl12–Co(s)": [2.36]}, "own_bonds_Å": {"C1–C4": 1.43, "C4–C6": 1.53, "C6–Si9": 1.9, "Si9–Cl10": 2.19, "Si9–Cl11": 2.1, "Si9–Cl12": 2.13}, "bader_charge_e": -0.38, "bader_charges_e": {"C1": -0.15, "C4": -0.15, "C6": -0.68, "Si9": 2.5, "Cl10": -0.68, "Cl11": -0.72, "Cl12": -0.69}, "work_function_eV": {"clean": 4.79, "with_it": 4.58}, "d_band_centre_of_the_bonded_atoms_when_clean_eV": -1.05, "largest_move_of_a_slab_atom_Å": 0.22, "wavenumbers_cm-1": "88i 61 68 79 99 112 127 153 193 216 245 275 301 322 391 439 461 477 676 712 752 877 928 942 1055 1130 1157 1197 1339 1376 1433 2901 2946 2991 3021 3077", "structure_Å": "C1 0.00 0.00 2.10; H2 0.37 1.01 2.32; H3 -1.01 -0.21 2.48; C4 0.93 -1.08 2.04; H5 1.98 -0.81 2.15; C6 0.57 -2.42 2.67; H7 -0.37 -2.84 2.24; H8 0.39 -2.27 3.75; Si9 1.87 -3.81 2.68; Cl10 1.03 -5.79 2.22; Cl11 2.10 -4.29 4.71; Cl12 3.85 -3.08 2.39; Co(s) 0.35 -0.34 0.13; Co(s) 0.40 -6.47 0.06; Co(s) 3.41 -3.43 0.09"}}, "notes": ["SiCl3CH2CHCH2* is taken as it lands from the gas, with no full bond from its Si to the slab. A form with one may be much lower, and may be the one in which it lands on another face."], "run_times": ["a search for a fragment's poses with the learned potential PET-MAD (108 atoms): 1,133 s on 16 vCPUs (AMD EPYC).", "a search for a step's saddles with the learned potential PET-MAD, 2 runs (108 atoms): 1,871 to 4,544 s each on 16 vCPUs (AMD EPYC).", "rev-vdW-DF2 search for a saddle and its ends in our DFT code, with the learned potential PET-MAD choosing the steps, 3 runs (108 atoms): 756 to 1,349 s each on 16 vCPUs (AMD EPYC).", "rev-vdW-DF2 relaxation of a slab in our DFT code (96 atoms): 26 s on 16 vCPUs (AMD EPYC).", "rev-vdW-DF2 single point on a slab in our DFT code, with a search for lower electronic states, 3 runs (96 to 108 atoms): 18 to 719 s each on 16 vCPUs (AMD EPYC, Intel Xeon).", "r²SCAN+rVV10 single point on a slab in our DFT code, with a search for lower electronic states, 2 runs (96 to 108 atoms): 173 to 197 s each on 16 vCPUs (AMD EPYC).", "optB88-vdW single point on a slab in our DFT code, with a search for lower electronic states, 2 runs (96 to 108 atoms): 42 to 85 s each on 16 vCPUs (AMD EPYC).", "RPBE single point on a slab in our DFT code, with a search for lower electronic states, 2 runs (96 to 108 atoms): 36 to 71 s each on 16 vCPUs (AMD EPYC).", "searches for saddles and their ends with a learned potential, and not DFT (108 atoms): 25 s on one shared H100.", "rev-vdW-DF2 force constants of an adsorbate by finite differences in our DFT code, 2 runs (108 atoms): 886 to 997 s each on 16 vCPUs (AMD EPYC)."]}